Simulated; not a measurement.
{"formula": "MgCdSe2", "space_group": "Pc", "property": "electric field gradients and quadrupole couplings", "method": {"name": "r²SCAN+rVV10", "program": "dft", "known_error": "In our tests on 74 crystals, 83 quadrupole couplings of various elements lay typically 10% from the measured ones, and within 25% four times in five, though small ones can be far off."}, "notes": ["The gradients are for atoms at rest. Vzz is the tensor's principal value of largest size. A coupling is the size of eQVzz/h, for the isotope's tabulated quadrupole moment Q (Stone, IAEA, INDC(NDS)-0833, 2021). A site's number counts its element's sites in the structure's order.", "The remaining notes are on the crystal's structure and ground state.", "The gap in r²SCAN+rVV10 is typically 20 to 30% too narrow, by our tests."], "caution": "Some of these results are doubtful; see the notes after them.", "values": {"sites": {"Mg": {"Vzz_1e21_V_per_m2": 1.49, "asymmetry": 0.1, "Vzz_axis": "at 66° to its shortest bond (to Se)", "isotope": "25Mg", "quadrupole_coupling_size_MHz": 7.18, "highest_NQR_line_MHz": 2.15}, "Cd": {"Vzz_1e21_V_per_m2": 3.03, "asymmetry": 0.72}, "Se1": {"Vzz_1e21_V_per_m2": 9.06, "asymmetry": 0.27}, "Se2": {"Vzz_1e21_V_per_m2": 6.94, "asymmetry": 0.8}}}, "structure": {"cell": {"a": 4.043, "b": 7.609, "c": 7.415, "beta": 114.36}, "sites": [["Mg", "2a", 0, 0.1234, 0], ["Cd", "2a", 0.3082, 0.4122, 0.5882], ["Se", "2a", 0.3244, 0.108, 0.7641], ["Se", "2a", 0.8997, 0.382, 0.2037]], "relaxed_in": "r²SCAN+rVV10", "starting_structure": "a calculated one from the Alexandria database"}, "ground_state": {"method": "r²SCAN+rVV10", "program": "dft", "energy_above_hull_meV_per_atom": 67, "magnetic_order": "none"}, "notes_on_the_results": {"notes": ["Among the atoms of Mg, Vzz lies along 2 different directions.", "Where the asymmetry is near 1, Vzz's sign and axis say little.", "The remaining notes are on the crystal's structure and ground state.", "Another structure of this formula, one built by analogy in space group P-4m2, lies 53 meV per atom below the crystal."]}, "run_times": {"this_property": ["r²SCAN+rVV10 single point with electric field gradients (8 atoms, 200 k-points): 31 s on 4 vCPUs (AMD EPYC)."]}}